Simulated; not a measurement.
{"formula": "In2SnTe4", "space_group": "I-4", "property": "second-order optical susceptibility", "method": {"name": "r²SCAN perturbation theory to third order, for the electrons at low frequency with the ions held, on the structure from r²SCAN+rVV10", "program": "The DFT code, with our own scripts for the figures over directions", "known_error": "In our tests on CdTe, ZnGeP₂, GaAs and ZnO, whose gaps in r²SCAN are under 1.5 eV, the largest entries were 1.2, 1.2, 1.35 and 3.2 times those measured with infrared light (ZnO's by Zu et al., arXiv:2304.14532), and a smaller entry was far rougher."}, "notes": ["The response has local fields but no excitons, and keeps r²SCAN's own gap, which is about 0.5 eV on its k-mesh, though a mesh can miss the band edges.", "d is half of χ⁽²⁾, in Voigt's notation with x, y and z along a, b and c. Symmetry, and Kleinman's at low frequency, gives the entries that aren't listed, and all change sign in the inverted crystal.", "A powder's d is Kurtz and Perry's root mean square over orientations, which ignores phase matching. The largest d is a size, without its sign.", "Miller's ratio is the powder's d over the cube of the mean linear susceptibility.", "The values leave out spin–orbit coupling."], "caution": "The crystal's structure or ground state is in some doubt; see the notes after the results.", "structure": {"cell": {"a": 7.308, "c": 9.256}, "sites": [["In", "2a", 0, 0, 0], ["In", "2c", 0, 0.5, 0.25], ["Sn", "2b", 0, 0, 0.5], ["Te", "8g", 0.2224, 0.2401, 0.8422]], "relaxed_in": "r²SCAN+rVV10", "starting_structure": "a calculated one from the Open Quantum Materials Database"}, "values": {"powder_d_pm_per_V": 255, "largest_d_with_pump_and_harmonic_polarised_alike_pm_per_V": 349, "light_polarised_for_that_d": "at θ = 55° from z and φ = 43° from x", "d_pm_per_V": {"d14": 301, "d31": 23.9}, "refractive_indices_for_light_polarised": {"across c": 3.935, "along c": 3.267}, "miller_ratio_pm_per_V": 0.119}, "ground_state": {"method": "r²SCAN+rVV10", "program": "dft", "energy_above_hull_meV_per_atom": 94, "magnetic_order": "none"}, "notes_on_the_results": {"notes": ["The remaining notes are on the crystal's structure and ground state.", "In a separate calculation of its elastic constants at 0 K, a strain lowered the structure's energy, so it came out mechanically unstable. These values are for it undistorted.", "The crystal's relaxation moved far from the starting structure.", "In r²SCAN+rVV10, a gap as narrow as this crystal's is often half the real one, or less."]}, "run_times": {"this_property": ["r²SCAN DFPT Raman tensors and χ⁽²⁾ with their ground state (7 atoms, 4×4×4 k-mesh, 7×7×7 k-mesh for the density and further k-points of its own for the field's response): 74 min on 16 vCPUs (Intel Xeon)."]}}